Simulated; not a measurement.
{"material": "amorphous SiO₂/largely crystalline HfO₂ with an oxide layer of 75% Nb and 25% Ta", "family": "dipole layers between amorphous silica and largely crystalline hafnia", "design": {"dopant": "Ta", "codopant": "Nb", "share": 75}, "added_cations_1e14_per_cm2": {"Nb": 5.44, "Ta": 1.81}, "method": "Learned potentials made this structure. NEP89 quenched the two films, and PET-MAD relaxed them, and then, with every mass set to 25 u, melted the middle of the stack at 5000 K, held it at 3200 K for 4.5 ps, cooled it to 1400 K in 9 ps and then to 100 K, and relaxed it. r²SCAN at 500 eV (PAW, Γ point, dipole correction) then relaxed it for up to 12 steps, towards 0.12 eV/Å. Atoms tagged 0 stayed where the potentials put them, and those tagged 2 moved as one body. The undoped stacks' and crystalline oxides' values were calculated beforehand in the DFT code, with the same PAW files. A threshold shift is the vacuum step of a blank, which is the same stack with a layer of HfO₂, less this stack's.", "check_against_measurements": "This method missed its check: for six elements, differences between mean shifts were 0.32 V off, where 0.25 was allowed and predicting no change gives 0.44. That supports a large change's direction, and not its size. The other quantities are unchecked. No measured shift was compared for Nb.", "limits": "There is no silicon channel, gate metal or fixed charge, and the layer was put at the interface by hand. The potentials have no explicit long-range electrostatics. PET-MAD's energies favour large dipoles more than r²SCAN's do, so it probably exaggerates differences between layers. The slab's free faces can set its gap. The melt's height is fixed by an assumed volume for each oxide, which the added thickness mostly repeats.", "note": "This is one small glass. Its step scatters from glass to glass by 0.6 to 1.2 V, depending on the layer, so only the mean of many is a prediction. A state's shares are as the DFT code divides it among the atoms, and another division would give other shares.", "zero_of_the_shifts": "The blank only adds HfO₂ to HfO₂, which should shift nothing, yet its vacuum step lies 0.26 ± 0.05 V from that of the stack with no layer, for an unknown cause. So the zero of these shifts is unsure by about that much, and those from the blank were mostly more negative than the measured ones.", "threshold_shift_of_all_cells_V": {"mean": -0.292, "standard_error": 0.065, "cells": 128, "mean_from_the_stack_with_no_layer": -0.027}, "r2SCAN": {"vacuum_step_hafnia_less_silica_eV": -2.068, "slab_gap_eV": 3.272, "highest_filled_state_shares": {"O": 0.96, "Si": 0.0, "Hf": 0.02, "Ta": 0.0, "Nb": 0.01}, "lowest_empty_state_shares": {"O": 0.31, "Si": 0.0, "Hf": 0.04, "Ta": 0.1, "Nb": 0.55}, "threshold_shift_V": 1.272, "largest_force_left_eV_per_angstrom": 0.104, "dopants": {"Nb": {"effective_coordination_number": 4.76, "oxygen_bond_angstrom": 1.919, "share_of_its_oxygens_on_Si": 0.42, "share_of_its_oxygens_on_Hf": 0.35}, "Ta": {"effective_coordination_number": 5.59, "oxygen_bond_angstrom": 1.988, "share_of_its_oxygens_on_Si": 0.0, "share_of_its_oxygens_on_Hf": 0.85}}, "Si_O_Si_bridges": 42, "oxygens_on_one_Si": 12, "O_O_bonds": 0}, "structure_from_the_learned_potentials": {"cell_angstrom": [10.5, 10.5, 30.0], "elements": "O Si O O Si O O O Si O O O Si Si O O Si O O Si Si Si O O O O O O O Si Si O O Si O Si Si O Si O O O O O O O Si O O Si O Si O Si O Si O O O Si O O O Si O O Si Si O O O O O O Hf O O Hf O Hf O Hf O O Hf O O O O O O Hf O O Hf Hf O O Hf O Hf O O O O O O Hf Hf Hf O Hf O Hf Hf O Hf O O O O Hf O O O Hf Hf O O Hf O O O Hf O O Hf O O O Hf O O O Ta O Nb O O O O Nb Nb Nb O Ta Nb O O O O O O O O O O O O Nb O O", "tags": "1110100111100111100000000110110111001101000010001111101001101001000010112221222212112121221121211111221121111122211211221122122112221211122212211111111111111111111111111111", "positions_angstrom": [[1.21, 10.228, 12.57], [10.266, 9.631, 12.06], [5.975, 6.186, 9.309], [5.727, 4.44, 7.482], [4.036, 8.351, 11.547], [9.86, 3.636, 6.082], [4.069, 10.345, 7.82], [7.549, 6.747, 13.092], [7.869, 10.25, 13.839], [6.926, 3.878, 9.857], [7.642, 8.004, 10.709], [3.89, 1.062, 5.478], [5.192, 7.603, 6.266], [4.356, 0.887, 11.088], [1.155, 4.385, 10.005], [3.248, 5.724, 9.305], [1.614, 5.814, 9.385], [2.062, 2.992, 5.83], [9.553, 6.292, 6.24], [6.739, 4.906, 8.639], [4.602, 10.347, 6.275], [10.162, 10.208, 6.708], [0.714, 2.523, 8.018], [4.682, 3.587, 5.394], [3.867, 2.398, 7.736], [4.862, 2.296, 14.876], [8.133, 9.515, 15.245], [0.279, 1.008, 5.91], [8.774, 2.062, 9.325], [8.58, 8.722, 9.58], [3.622, 2.554, 6.117], [1.068, 6.902, 10.455], [4.633, 1.99, 12.222], [6.898, 7.899, 12.155], [6.201, 0.14, 6.443], [4.479, 6.776, 9.11], [1.205, 7.071, 12.053], [0.525, 1.84, 10.47], [4.22, 1.172, 8.762], [3.14, 1.165, 10.016], [7.399, 4.626, 5.506], [4.439, 8.884, 5.568], [8.222, 4.952, 7.953], [5.248, 6.187, 5.471], [5.472, 1.031, 9.826], [1.017, 6.368, 7.947], [5.783, 4.693, 5.889], [9.318, 7.638, 8.575], [9.219, 10.444, 12.977], [0.438, 3.372, 11.069], [5.326, 7.54, 12.062], [3.407, 1.985, 15.522], [0.011, 8.074, 12.543], [8.778, 4.847, 6.406], [4.19, 9.946, 11.816], [7.301, 9.563, 6.945], [8.658, 9.953, 6.167], [2.284, 2.999, 14.92], [4.083, 8.084, 9.969], [10.303, 7.266, 7.331], [7.314, 2.297, 11.795], [10.142, 0.188, 8.262], [4.367, 7.405, 7.636], [8.088, 2.959, 10.525], [7.586, 9.566, 8.548], [0.325, 8.695, 6.677], [10.347, 1.604, 9.029], [0.586, 2.57, 6.402], [9.356, 3.802, 11.132], [6.732, 8.081, 6.543], [9.672, 9.552, 10.532], [2.682, 7.775, 12.213], [8.824, 9.561, 22.592], [5.325, 6.838, 22.791], [1.826, 8.312, 24.177], [8.91, 6.425, 19.666], [3.567, 1.917, 24.601], [0.072, 0.476, 23.071], [5.318, 4.309, 22.594], [0.072, 5.725, 23.078], [5.316, 6.701, 14.673], [5.327, 8.312, 24.181], [5.392, 2.901, 18.694], [6.545, 6.181, 16.877], [7.073, 0.474, 23.078], [1.762, 0.221, 18.859], [7.071, 1.914, 24.606], [8.208, 8.219, 17.824], [0.075, 9.608, 24.544], [1.823, 6.838, 22.789], [8.884, 0.2, 18.951], [7.067, 6.79, 18.828], [1.822, 1.588, 22.785], [7.212, 8.266, 20.479], [8.819, 3.061, 24.182], [1.826, 9.543, 20.502], [3.658, 5.49, 20.971], [3.232, 7.312, 17.395], [7.137, 1.574, 19.259], [0.263, 9.451, 15.373], [1.819, 3.06, 24.178], [7.078, 9.608, 24.554], [7.572, 2.385, 17.43], [7.15, 0.211, 20.93], [3.574, 7.168, 24.601], [5.384, 0.411, 19.053], [4.496, 4.67, 16.38], [5.377, 4.112, 20.503], [8.647, 4.464, 20.424], [3.766, 6.786, 19.176], [0.071, 1.913, 24.602], [3.573, 5.725, 23.076], [8.824, 6.838, 22.79], [3.579, 1.562, 19.073], [1.979, 4.247, 20.521], [8.822, 1.591, 22.789], [0.187, 6.533, 18.792], [0.242, 8.292, 20.041], [3.577, 9.61, 24.552], [0.076, 7.166, 24.605], [0.12, 5.088, 20.898], [8.873, 9.323, 20.45], [5.33, 9.559, 22.596], [5.323, 1.587, 22.792], [7.031, 2.956, 20.71], [8.826, 8.312, 24.179], [7.072, 5.724, 23.079], [1.983, 5.666, 19.082], [10.224, 1.986, 17.241], [3.572, 0.474, 23.075], [7.062, 4.356, 24.555], [1.829, 9.559, 22.591], [3.666, 2.976, 20.552], [5.319, 3.062, 24.18], [6.925, 5.535, 20.967], [0.092, 0.281, 20.925], [5.41, 9.404, 20.42], [8.813, 4.311, 22.597], [7.077, 7.164, 24.606], [1.819, 4.309, 22.595], [3.535, 6.506, 15.693], [0.065, 4.356, 24.552], [3.568, 4.359, 24.552], [7.444, 4.193, 15.824], [6.056, 4.227, 17.272], [5.265, 5.411, 18.899], [9.213, 8.26, 16.246], [1.495, 2.65, 19.399], [6.376, 4.324, 13.583], [0.249, 7.576, 17.172], [3.392, 1.907, 17.134], [1.761, 9.658, 14.37], [1.071, 4.253, 14.229], [6.115, 2.5, 13.337], [5.387, 8.018, 18.941], [0.062, 1.382, 18.993], [6.936, 5.898, 14.705], [9.342, 2.634, 19.749], [7.191, 1.18, 14.17], [6.914, 9.341, 12.902], [1.046, 5.749, 12.92], [1.889, 5.525, 15.335], [7.629, 4.616, 18.547], [2.77, 8.193, 14.766], [3.391, 8.274, 20.461], [10.1, 4.769, 17.825], [9.966, 3.83, 15.147], [2.847, 0.527, 14.991], [8.675, 6.739, 15.401], [9.106, 3.555, 16.869], [1.041, 3.264, 12.552], [3.55, 0.271, 20.885]]}, "structure_after_r2SCAN": {"cell_angstrom": [10.5, 10.5, 30.0], "elements": "O Si O O Si O O O Si O O O Si Si O O Si O O Si Si Si O O O O O O O Si Si O O Si O Si Si O Si O O O O O O O Si O O Si O Si O Si O Si O O O Si O O O Si O O Si Si O O O O O O Hf O O Hf O Hf O Hf O O Hf O O O O O O Hf O O Hf Hf O O Hf O Hf O O O O O O Hf Hf Hf O Hf O Hf Hf O Hf O O O O Hf O O O Hf Hf O O Hf O O O Hf O O Hf O O O Hf O O O Ta O Nb O O O O Nb Nb Nb O Ta Nb O O O O O O O O O O O O Nb O O", "tags": "1110100111100111100000000110110111001101000010001111101001101001000010112221222212112121221121211111221121111122211211221122122112221211122212211111111111111111111111111111", "positions_angstrom": [[1.424, 10.289, 12.362], [10.438, 9.733, 11.963], [5.977, 6.186, 9.308], [5.727, 4.44, 7.482], [4.169, 8.416, 11.571], [9.86, 3.636, 6.082], [4.069, 10.345, 7.82], [7.814, 6.756, 12.96], [8.151, 10.339, 13.806], [6.965, 3.906, 9.879], [7.676, 8.064, 10.68], [3.89, 1.062, 5.478], [5.192, 7.603, 6.266], [4.47, 0.964, 11.086], [1.156, 4.415, 9.964], [3.271, 5.708, 9.283], [1.645, 5.831, 9.364], [2.062, 2.992, 5.83], [9.553, 6.292, 6.24], [6.739, 4.906, 8.639], [4.602, 10.347, 6.275], [10.162, 10.208, 6.708], [0.714, 2.523, 8.018], [4.682, 3.587, 5.394], [3.867, 2.398, 7.736], [5.113, 2.369, 14.818], [8.58, 9.634, 15.193], [0.279, 1.008, 5.91], [8.794, 2.092, 9.286], [8.621, 8.759, 9.559], [3.622, 2.554, 6.117], [1.217, 6.966, 10.437], [4.797, 2.062, 12.205], [7.056, 7.952, 12.167], [6.201, 0.14, 6.443], [4.479, 6.776, 9.11], [1.297, 7.162, 12.029], [0.545, 1.847, 10.462], [4.22, 1.172, 8.762], [3.198, 1.196, 10.062], [7.399, 4.626, 5.506], [4.439, 8.884, 5.568], [8.222, 4.952, 7.953], [5.248, 6.187, 5.471], [5.519, 1.054, 9.775], [1.017, 6.368, 7.947], [5.783, 4.693, 5.889], [9.318, 7.638, 8.575], [9.44, 10.607, 12.878], [0.497, 3.389, 11.044], [5.46, 7.64, 12.13], [3.677, 1.995, 15.453], [0.114, 8.175, 12.487], [8.778, 4.847, 6.406], [4.327, 10.013, 11.833], [7.301, 9.563, 6.945], [8.658, 9.953, 6.167], [2.513, 2.98, 14.893], [4.132, 8.064, 10.017], [10.303, 7.266, 7.331], [7.431, 2.22, 11.729], [10.142, 0.188, 8.262], [4.367, 7.405, 7.636], [8.148, 2.983, 10.498], [7.586, 9.566, 8.548], [0.325, 8.695, 6.677], [10.347, 1.604, 9.029], [0.586, 2.57, 6.402], [9.415, 3.8, 11.145], [6.732, 8.081, 6.543], [9.736, 9.584, 10.482], [2.757, 7.943, 12.267], [9.365, 9.716, 22.509], [5.865, 6.993, 22.708], [2.366, 8.467, 24.094], [9.451, 6.563, 19.556], [4.107, 2.071, 24.518], [0.612, 0.63, 22.988], [5.858, 4.463, 22.511], [0.612, 5.879, 22.995], [5.791, 6.842, 14.638], [5.868, 8.466, 24.098], [5.891, 3.008, 18.627], [7.067, 6.281, 16.782], [7.613, 0.629, 22.995], [2.263, 0.352, 18.779], [7.611, 2.068, 24.523], [8.754, 8.297, 17.662], [0.615, 9.762, 24.461], [2.363, 6.992, 22.706], [9.416, 0.332, 18.875], [7.617, 6.925, 18.686], [2.362, 1.743, 22.702], [7.765, 8.428, 20.362], [9.359, 3.215, 24.099], [2.355, 9.688, 20.422], [4.2, 5.647, 20.891], [3.736, 7.393, 17.321], [7.65, 1.702, 19.193], [0.739, 9.417, 15.08], [2.36, 3.215, 24.095], [7.618, 9.762, 24.471], [8.073, 2.48, 17.371], [7.681, 0.356, 20.859], [4.115, 7.323, 24.518], [5.898, 0.527, 18.983], [5.024, 4.773, 16.281], [5.902, 4.255, 20.431], [9.194, 4.622, 20.33], [4.309, 6.92, 19.09], [0.612, 2.068, 24.519], [4.113, 5.88, 22.993], [9.364, 6.993, 22.707], [4.086, 1.698, 19.007], [2.497, 4.407, 20.441], [9.362, 1.746, 22.706], [0.72, 6.701, 18.654], [0.774, 8.454, 19.929], [4.117, 9.765, 24.469], [0.616, 7.32, 24.522], [0.645, 5.235, 20.844], [9.422, 9.472, 20.375], [5.87, 9.713, 22.513], [5.863, 1.742, 22.709], [7.557, 3.104, 20.62], [9.366, 8.466, 24.096], [7.612, 5.878, 22.996], [2.502, 5.832, 19.03], [10.746, 2.129, 17.164], [4.112, 0.629, 22.992], [7.603, 4.511, 24.472], [2.369, 9.714, 22.508], [4.183, 3.139, 20.465], [5.859, 3.217, 24.097], [7.463, 5.676, 20.871], [0.624, 0.437, 20.852], [5.951, 9.528, 20.329], [9.354, 4.465, 22.514], [7.617, 7.319, 24.523], [2.36, 4.464, 22.512], [4.004, 6.635, 15.582], [0.605, 4.511, 24.468], [4.108, 4.514, 24.469], [7.912, 4.26, 15.758], [6.539, 4.325, 17.202], [5.798, 5.525, 18.806], [9.706, 8.324, 16.041], [2.001, 2.786, 19.362], [6.702, 4.346, 13.56], [0.755, 7.656, 16.987], [3.776, 1.944, 17.064], [2.22, 9.657, 14.08], [1.42, 4.316, 14.14], [6.336, 2.54, 13.305], [5.937, 8.13, 18.863], [0.586, 1.521, 18.9], [7.352, 5.937, 14.628], [9.844, 2.789, 19.628], [7.418, 1.235, 14.162], [7.171, 9.358, 12.969], [1.155, 5.848, 12.9], [2.468, 5.561, 15.07], [8.189, 4.727, 18.424], [3.321, 8.299, 14.679], [3.934, 8.443, 20.35], [10.656, 4.893, 17.808], [10.373, 4.031, 15.154], [3.176, 0.554, 14.84], [9.114, 6.815, 15.213], [9.578, 3.699, 16.89], [1.229, 3.333, 12.478], [4.057, 0.44, 20.805]]}, "run_times": ["melt and quench of 2 cells with the learned potential PET-MAD, 64 runs (172 atoms): 2,526 to 6,703 s each on 4 vCPUs (AMD EPYC, Intel Xeon).", "r²SCAN relaxation, 128 runs (172 atoms): 105 to 1,336 s each on 16 vCPUs (AMD EPYC, Intel Xeon).", "HSE06 single point, 4 runs (172 atoms): 536 to 884 s each on 16 vCPUs (AMD EPYC)."]}